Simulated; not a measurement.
{"formula": "La6SbAs2P3", "space_group": "C2/m", "property": "Mössbauer parameters", "of": {"nucleus": "121Sb"}, "method": {"name": "r²SCAN+rVV10", "program": "dft", "known_error": "In our tests its isomer shifts missed 16 measured ones by 0.5 mm/s on average, and its quadrupole couplings missed 83 measured ones of various elements, three of them Sb's, by 10% in the median."}, "notes": ["The parameters are for atoms at rest. Velocities are for the γ ray of 37.13 keV. The coupling is eQVzz, for the ground level's tabulated quadrupole moment Q of −543 mb (Stone, IAEA, INDC(NDS)-0833, 2021).", "The isomer shift is against InSb, from the density at the nucleus by a straight line that is fitted to the measured shifts of 16 sites. In our tests that line put InSb itself at +0.47 mm/s, and not at zero. How well it ranks similar crystals hasn't been tested.", "Spin–orbit coupling is left out, which can move the gradients at and beside Sb. In our tests it moved some heavy elements' by next to nothing, and Bi's in Bi₂Se₃ by over half."], "caution": "Some of these results are doubtful; see the notes after them.", "values": {"sites": {"Sb": {"isomer_shift_mm_per_s": 0.91, "quadrupole_coupling_mm_per_s": -0.48, "Vzz_1e21_V_per_m2": 1.08, "asymmetry": 0.45, "Vzz_axis": "along b"}}}, "structure": {"cell": {"a": 19.029, "b": 4.358, "c": 8.744, "beta": 103.35}, "sites": [["La", "4i", 0.1663, 0, 0.586], ["La", "4i", 0.172, 0, 0.0834], ["La", "4i", 0.4991, 0, 0.264], ["Sb", "2a", 0, 0, 0], ["As", "4i", 0.3328, 0, 0.6654], ["P", "2c", 0, 0, 0.5], ["P", "4i", 0.3336, 0, 0.1681]], "relaxed_in": "r²SCAN+rVV10", "starting_structure": "a calculated one from the Alexandria database"}, "ground_state": {"method": "r²SCAN+rVV10", "program": "dft", "energy_above_hull_meV_per_atom": 22, "magnetic_order": "none"}, "notes_on_the_results": {"notes": ["At Sb, a coarser mesh of k-points changes the quadrupole coupling by 0.05 mm/s.", "By Löwdin's projections, Sb's valence shell holds 1.52 s and 3.86 p electrons, of which the p orbital along the axis of Vzz holds 1.28 electrons, and the two across it 1.29 each on average. These counts move charge from anions to cations, so they compare only between sites with like neighbours, and to about 0.03 electron. In our tests an imbalance of under 0.2 electron followed the gradient poorly. In a few test crystals an s electron was worth about −19 mm/s of shift, and a p electron +1.", "The remaining notes are on the crystal's structure and ground state.", "The ground state's bands, in r²SCAN+rVV10, touch or overlap only slightly, and that functional can close a real gap."]}, "run_times": {"this_property": ["r²SCAN+rVV10 single point with electric field gradients, 2 runs (12 atoms): 17 s (288 k-points) and 29 s (600 k-points) on 16 vCPUs (AMD EPYC).", "r²SCAN+rVV10 single point (12 atoms, 288 k-points): 29 s on 16 vCPUs (AMD EPYC).", "Together these used 20 vCPU-minutes."]}}